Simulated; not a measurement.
{"formula": "GaAl3O6", "space_group": "R-3", "property": "point defect", "of": {"defect": "Mg on Ga's site"}, "method": {"name": "HSE06 supercell at one k-point, with the atoms held where r²SCAN left them after a search in PBEsol, and corrected for its size", "program": "VASP 6.6.1, with our DFT code for the band gap and the permittivities, and pydefect 0.10.1 for the correction", "known_error": "Only two deep acceptors' levels were checked, which were 0.06 and 0.13 eV deeper than measured; it binds localised holes less deeply than our study in r²SCAN, by up to 2 eV in the widest gaps."}, "notes": ["Charges from +1 to −1 were calculated, in a supercell of 80 atoms whose images lie 9.6 Å apart. There, at one mean-value k-point, away from Γ, VASP relaxed six defect structures with PBEsol, and then, with r²SCAN, the best at each charge that the defect held. A relaxation stops, often at its first step in the second functional, once it is predicted to gain under 4 meV more in the first or 8 meV in the second, and that gain is counted. One that runs out of steps may have up to 50 meV left. The size correction (after Kumagai and Oba) uses a static permittivity of 10.0 to 12.8 by axis.", "Only the nearest neighbours are listed, so longer bonds may be left out.", "The remaining notes are on the crystal's structure and ground state.", "The gap in r²SCAN is typically 20 to 30% too narrow, by our tests."], "caution": "Some of these results are doubtful; see the notes after them.", "values": {"host_band_gap_eV": 6.88, "stable_charges": [0, -1], "further_charges_may_be_stable": true, "transition_levels": [{"charges": "0/-1", "above_valence_band_eV": 0.77, "below_conduction_band_eV": 6.12}]}, "structure": {"cell": {"a": 4.816, "c": 26.233}, "sites": [["Ga", "6c", 0, 0, 0.0722], ["Al", "6c", 0, 0, 0.1751], ["Al", "6c", 0, 0, 0.3246], ["Al", "6c", 0, 0, 0.4272], ["O", "18f", 0.0011, 0.3114, 0.1259], ["O", "18f", 0.0115, 0.7051, 0.3746]], "relaxed_in": "r²SCAN", "starting_structure": "an ordered model of a disordered alloy, made by putting other elements into a structure from the Materials Project or the Crystallography Open Database and relaxing it with the learned potential PET-OMat"}, "ground_state": {"method": "r²SCAN", "program": "our DFT code", "energy_above_hull_meV_per_atom": 13, "magnetic_order": "none"}, "notes_on_the_results": {"notes": ["VASP then ran HSE06 on two of the defect's structures and on the perfect cell, with the atoms held. Those are the states that were stable in r²SCAN or might become so, and the hybrid hasn't tested any other charge. The valence-band top is the perfect cell's highest level, moved by r²SCAN's step from its k-point to the true top, and the gap of 6.9 eV is HSE06's by our DFT code.", "As the Fermi level rises through the gap, the defect's charge goes from 0 to −1. (0/−1) lies 0.77 eV above the valence-band top and 6.12 eV below the conduction-band bottom. No positive state was found to be stable in the gap (but no starting structure put a second hole into the first one's distortion).", "Counting from the valence-band top, the study from r²SCAN's energies, in the same gap, has (0/−1) at 1.56 eV. That study's energy at a charge of 0 isn't plain r²SCAN's, whose self-interaction tends to spread a carrier. The trapped hole's energy is taken from its orbital, as calculated in the same structure without that carrier.", "At a charge of −1, it has 6 O at 1.95 to 2.10 Å, where Ga had 6 O at 1.91 to 2.06 Å. At a charge of 0, with one unpaired electron and 70% of the atoms' spin on one O, it has 6 O at 1.91 to 2.31 Å, where Ga had 6 O at 1.91 to 2.06 Å.", "With self-interaction taken out, the study in r²SCAN traps a hole 1.56 eV from the valence-band top, at a charge of 0. Methods can differ by half an eV or more on such a carrier, even on one structure.", "HSE06 often makes so wide a gap too narrow, by a few tenths of an eV or, in the widest, by over 2 eV, so levels may lie further from one edge or both than is given, and one just inside the true gap may be missed."]}, "run_times": {"this_property": ["Our DFT code, r²SCAN single point (20 atoms, 50 k-points): 4 s on 4 vCPUs (AMD EPYC 9R45).", "Our DFT code, HSE06 single point with band energies (20 atoms, 32 k-points, bands at 1 k-point): 32 s on 16 vCPUs (AMD EPYC).", "Our DFT code, r²SCAN single point with band energies (20 atoms, 108 k-points, bands at 4 k-points): 10 s on 4 vCPUs (AMD EPYC).", "Our DFT code, r²SCAN DFPT Γ-point phonons, permittivity and Born charges with their ground state (20 atoms, 50 k-points, 50-point k-mesh for the density and further k-points of its own for the field's response): 23 s on 16 vCPUs (AMD EPYC).", "pydefect, finite-size charge corrections, 14 runs: 2 to 3 s each on 4 vCPUs, summing to 31 s.", "Its runs, timed or not, include those on the perfect crystal, and the semilocal search for the defect's structures."]}}